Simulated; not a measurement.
{"formula": "Sr2Ni5Cu5", "space_group": "Pmmm", "property": "magnetic moments under pressure", "method": {"name": "r²SCAN, from cells of slightly less and more volume with the shape and atoms relaxed, at 0 K", "program": "dft", "known_error": "In our tests of r²SCAN on three strongly magnetic metals, the net moment's fall with pressure was within 12% of the measured one in two of them, but three times too small in YFe₂, and in 29 crystals whose d ln m/d ln V was 1 or more, another meta-GGA found no magnetic order in half, and typically differed by a factor of two in the rest."}, "caution": "The crystal's structure or ground state is in some doubt; see the notes after the results.", "structure": {"cell": {"a": 3.939, "b": 5.053, "c": 8.856}, "sites": [["Sr", "1a", 0, 0, 0], ["Sr", "1g", 0, 0.5, 0.5], ["Ni", "1d", 0.5, 0, 0.5], ["Ni", "4v", 0.5, 0.2507, 0.2534], ["Cu", "1f", 0.5, 0.5, 0], ["Cu", "2q", 0, 0, 0.3325], ["Cu", "2r", 0, 0.5, 0.1737]], "relaxed_in": "r²SCAN", "starting_structure": "a calculated one from the Alexandria database"}, "values": {"log_moment_slope_with_log_volume": 4.72, "hydrostatic_bulk_modulus_GPa": 111}, "ground_state": {"method": "r²SCAN", "program": "dft", "energy_above_hull_meV_per_atom": 13, "magnetic_order": "antiferromagnetic", "kind_of_order_is_decided_in_this_method": false}, "notes_on_the_results": {"notes": ["With 2% less and more volume (steps of 0.02 in ln V), and the shape and atoms relaxed, in the same magnetic order, the pressure changes by +2.33 and −2.12 GPa, which is a bulk modulus of 111 GPa. Each 1% of volume changes a by 0.24%, b by 0.35% and c by 0.41%.", "The integral of the spin density's size, which is 0.08 μB per atom, changes by −9.19% when squeezed and by +9.70% when stretched, so d ln m/d ln V is 4.72.", "The remaining notes are on the crystal's structure and ground state.", "The magnetic order is undecided, since the lowest states are too close to rank with confidence. DFT often gives a metal weak moments that the real one lacks, so this one's may not be real."]}, "run_times": {"this_property": ["r²SCAN relaxation in a fixed cell, 6 runs (24 atoms, 280 k-points, spin-polarised): from 72 s to 4.6 min (both of those: 3 steps) on 16 vCPUs, summing to 16 min."]}}